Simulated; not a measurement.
{"title": "Cd dissolved in TiC", "series": ["Cd in conducting carbides, between the sites", "Cd in conducting carbides, on a metal's site", "Cd in conducting carbides, on a non-metal's site", "Guests in TiC, between the sites", "Guests in TiC, on the C site", "Guests in TiC, on the Ti site"], "method": "Plane-wave PAW DFT in our DFT code, in a neutral periodic cell of the ideal crystal, of fixed size, at 0 K, with no zero-point energy or spin–orbit coupling. The learned potential PET-OMat-S 1.0 proposed starting structures, and gives none of the values. r²SCAN relaxed them with quicker settings: a 2×2×2 k-mesh, a smearing of 0.2 eV, coarser grids, larger cores for a host's late metals, and plane waves that fade out around 390 eV. r²SCAN's energies are single points at those structures, on a 6×6×6 mesh (interpolated from a coarser one) with that cutoff at 390 eV and a search for lower electronic and magnetic states, and are extrapolated from a smearing of 0.1 eV to none. PBEsol, RPBE and optB86b-vdW gave single points on the coarse mesh, with spin only where r²SCAN has moments and with those structures stretched to each one's own lattice, and take r²SCAN's correction for the mesh.", "definitions": "A solution energy is that of putting one guest atom in the crystal, and is positive where that costs energy. The guest comes from hexagonal close-packed Cd. A removed host atom goes to a reservoir at either of two limits. Each is where the host meets that pure element (hexagonal close-packed Ti; diamond) or, if that comes first, where the other element's vacancies cost nothing. Each method has its own limits, which are named as in r²SCAN. These are outer bounds, which ignore antisites, the host's other compounds and any that the guest would form. A relaxation volume is by how much the defect would swell a free crystal, from the cell's pressure. The strain energy is roughly what that swelling would take off the solution energy, and hasn't been taken off. A route's highest saddle includes the making of any vacancy, and so is its activation energy in equilibrium, along its easiest direction. Routes and sites that aren't listed aren't compared, and may be lower.", "known_errors": "These solution energies haven't been checked against measurements. Interstitials' barriers in compounds haven't been checked against measurements. In compounds, activation energies were on average 51% off the measured ones, and 9 of 10 were too high. That misses our mark for the values. In tests, a final mesh 1.6 times as dense moved 9 solution energies by 0.03 eV on average (0.9% of their size, and 0.06 eV at most). Cells of twice the size moved 15 solution energies by 0.05 eV on average (1.4% of their size, and 0.19 eV at most). VASP in our DFT code's place moved 9 solution energies by 0.01 eV on average (0.3% of their size, and 0.03 eV at most).", "doubts": ["Some of these results are doubtful; see the notes after them."], "host": {"name": "TiC", "structure": "rock salt", "space_group": "Fm-3m (225)", "r²SCAN lattice constants, Å": [4.328, 4.328, 4.328], "r²SCAN bulk modulus, GPa": 263, "supercell": "128 sites, at least 12.24 Å from their images", "formation energy, eV per atom": {"r²SCAN": -1.04, "PBEsol": -0.93, "RPBE": -0.88, "optB86b-vdW": -0.97}, "r²SCAN mean Bader charges, e": {"Ti": 1.79, "C": -1.79}, "r²SCAN chemical potentials, in eV from the pure elements'": {"Ti-rich (where C vacancies cost nothing)": {"Ti": -1.29, "C": -0.8}, "C-rich": {"Ti": -2.09, "C": 0.0}}}, "sites": {"on the Ti site": {"solution energy, eV": {"against pure Ti": {"r²SCAN": 7.96, "PBEsol": 7.91, "RPBE": 7.69, "optB86b-vdW": 7.83}, "Ti-rich (where C vacancies cost nothing)": {"r²SCAN": 6.67, "PBEsol": 6.72, "RPBE": 6.43, "optB86b-vdW": 6.76}, "C-rich": {"r²SCAN": 5.87, "PBEsol": 6.05, "RPBE": 5.93, "optB86b-vdW": 5.9}}, "agreement": "r²SCAN, PBEsol, RPBE and optB86b-vdW put its value against pure Ti from 7.69 to 7.96 eV, a spread of 3% of r²SCAN's value.", "in r²SCAN": {"guest's nearest atoms' distances, Å": {"C": [2.29, 2.29, 2.29, 2.29, 2.29, 2.29]}, "guest's Bader charge, e": 0.9, "guest's Bader volume, Å³": 12.2, "guest's moment, μB": 0.0, "relaxation volume, Å³": 7.0, "those distances in the perfect crystal, Å": {"C": [2.16, 2.16, 2.16, 2.16, 2.16, 2.16]}, "guest's distance from the site, Å": 0.0, "largest move of a host atom, Å": 0.13, "strain energy of the fixed cell, eV": 0.03, "atoms around the guest (x y z from it, Å)": "C 0.00 2.29 0.00; C 0.00 -2.29 0.00; C -2.29 0.00 0.00; C 0.00 0.00 2.29; C 2.29 0.00 0.00; C 0.00 0.00 -2.29; Ti -2.17 -2.17 0.00; Ti 2.17 2.17 0.00; Ti 0.00 2.17 2.17; Ti -2.17 0.00 -2.17; Ti 0.00 -2.17 -2.17; Ti 2.17 0.00 2.17; Ti -2.17 2.17 0.00; Ti 2.17 -2.17 0.00; Ti 0.00 -2.17 2.17; Ti 0.00 2.17 -2.17; Ti -2.17 0.00 2.17; Ti 2.17 0.00 -2.17"}}, "on the C site": {"solution energy, eV": {"against pure C": {"r²SCAN": 5.73, "PBEsol": 5.47, "RPBE": 5.48, "optB86b-vdW": 5.51}, "Ti-rich (where C vacancies cost nothing)": {"r²SCAN": 4.92, "PBEsol": 4.8, "RPBE": 4.98, "optB86b-vdW": 4.65}, "C-rich": {"r²SCAN": 5.73, "PBEsol": 5.47, "RPBE": 5.48, "optB86b-vdW": 5.51}}, "agreement": "r²SCAN, PBEsol, RPBE and optB86b-vdW put its value against pure C from 5.47 to 5.73 eV, a spread of 5% of r²SCAN's value.", "in r²SCAN": {"guest's nearest atoms' distances, Å": {"Ti": [2.46, 2.46, 2.46, 2.46, 2.46, 2.46], "C": [3.06, 3.06, 3.06, 3.06, 3.06, 3.06, 3.06, 3.06, 3.06, 3.06, 3.06, 3.06]}, "guest's Bader charge, e": -0.19, "guest's Bader volume, Å³": 16.2, "guest's moment, μB": 0.0, "relaxation volume, Å³": 16.6, "those distances in the perfect crystal, Å": {"Ti": [2.16, 2.16, 2.16, 2.16, 2.16, 2.16]}, "guest's distance from the site, Å": 0.0, "largest move of a host atom, Å": 0.29, "strain energy of the fixed cell, eV": 0.18, "atoms around the guest (x y z from it, Å)": "Ti -2.46 0.00 0.00; Ti 0.00 0.00 -2.46; Ti 2.46 0.00 0.00; Ti 0.00 2.46 0.00; Ti 0.00 -2.46 0.00; Ti 0.00 0.00 2.46; C -2.16 0.00 -2.16; C -2.16 -2.16 0.00; C 0.00 -2.16 -2.16; C 2.16 2.16 0.00; C 0.00 2.16 2.16; C 2.16 0.00 2.16; C 0.00 2.16 -2.16; C -2.16 2.16 0.00; C 2.16 0.00 -2.16; C -2.16 0.00 2.16; C 2.16 -2.16 0.00; C 0.00 -2.16 2.16"}}, "added, as an interstitial": {"solution energy, eV": {"r²SCAN": 8.57, "PBEsol": 8.03, "RPBE": 8.11, "optB86b-vdW": 8.27}, "agreement": "r²SCAN, PBEsol, RPBE and optB86b-vdW put it from 8.03 to 8.57 eV, a spread of 6% of r²SCAN's value.", "in r²SCAN": {"form": "The guest is on a site of C, 0.13 Å from its centre. An atom of C (2.3 Å from the guest) lies off the sites, 1.57 Å from an atom of C.", "guest's nearest atoms' distances, Å": {"C": [2.33, 2.96, 2.96, 2.96], "Ti": [2.41, 2.41, 2.41, 2.52, 2.53, 2.53]}, "guest's Bader charge, e": -0.07, "guest's Bader volume, Å³": 15.3, "guest's moment, μB": 0.0, "relaxation volume, Å³": 22.6, "atoms around the guest (x y z from it, Å)": "C 1.34 -1.35 -1.35; Ti 0.07 -0.08 2.41; Ti 0.07 2.41 -0.08; Ti -2.41 -0.07 -0.07; Ti 2.52 0.00 0.00; Ti 0.00 -2.53 0.01; Ti 0.00 0.01 -2.53; C 0.07 2.09 2.09; C -2.09 -0.07 2.09; C -2.09 2.09 -0.07; C 0.25 -2.15 -2.15; C 2.16 -2.16 -0.25; C 2.16 -0.25 -2.16; C -2.10 -2.23 -0.07; C -2.10 -0.07 -2.23; C 2.24 -0.07 2.10; C 2.24 2.10 -0.07; C 0.07 -2.24 2.10; C 0.07 2.10 -2.24", "strain energy of the fixed cell, eV": 0.32}}}, "compared": {"Ti-rich (where C vacancies cost nothing)": {"lowest of these sites": {"r²SCAN": "C site", "PBEsol": "C site", "RPBE": "C site", "optB86b-vdW": "C site"}, "each route's highest saddle over the guest on its lowest site, or in a pair with a vacancy where that lies lower, eV": {"as an interstitial": {"r²SCAN": 8.02, "PBEsol": 8.14, "RPBE": 7.64, "optB86b-vdW": 8.19}, "by Ti vacancies": {"r²SCAN": 9.01, "PBEsol": 8.87, "RPBE": 7.58, "optB86b-vdW": 9.41}, "by C vacancies": {"r²SCAN": 3.2, "PBEsol": 3.1, "RPBE": 2.92, "optB86b-vdW": 3.15}}, "such a pair's depth under the lowest site, with its vacancy paid for and with no clusters, eV": {"on C sites": {"r²SCAN": 0.13, "PBEsol": 0.13, "RPBE": 0.13, "optB86b-vdW": 0.13}}, "lowest of these routes": {"r²SCAN": "by C vacancies", "PBEsol": "by C vacancies", "RPBE": "by C vacancies", "optB86b-vdW": "by C vacancies"}}, "C-rich": {"lowest of these sites": {"r²SCAN": "C site", "PBEsol": "C site", "RPBE": "C site", "optB86b-vdW": "C site"}, "each route's highest saddle over the guest on its lowest site, eV": {"as an interstitial": {"r²SCAN": 7.1, "PBEsol": 7.34, "RPBE": 7.01, "optB86b-vdW": 7.2}, "by Ti vacancies": {"r²SCAN": 6.48, "PBEsol": 6.74, "RPBE": 5.95, "optB86b-vdW": 6.7}, "by C vacancies": {"r²SCAN": 3.87, "PBEsol": 3.64, "RPBE": 3.29, "optB86b-vdW": 3.89}}, "lowest of these routes": {"r²SCAN": "by C vacancies", "PBEsol": "by C vacancies", "RPBE": "by C vacancies", "optB86b-vdW": "by C vacancies"}}}, "notes_on_the_results": {"doubts": ["The route by Ti vacancies has doubts, which its own record lists."]}, "run_times": ["r²SCAN relaxation of the perfect supercell, in our DFT code (128 atoms): 61 s on 16 vCPUs (AMD EPYC).", "r²SCAN single points at the full cutoff, on the fine mesh with a search for lower electronic states, and on the coarse mesh, in our DFT code (128 atoms): 355 s on 32 vCPUs (AMD EPYC).", "single points in PBEsol, RPBE, optB86b-vdW, in our DFT code (128 atoms): 114 s on 8 vCPUs (AMD EPYC).", "relaxations of a reference crystal or molecule in each functional, in our DFT code, 8 runs (2 to 8 atoms): 4 to 20 s each on 8 vCPUs (AMD EPYC, AMD EPYC 9755, Intel Xeon 6975P-C).", "a search for single sites' forms with the learned potential PET-OMat-S 1.0, which only proposes structures, 2 runs (128 atoms): 68 to 94 s each on 4 vCPUs (AMD EPYC).", "r²SCAN relaxations of one site, in our DFT code, 2 runs (128 atoms): 66 to 82 s each on 8 vCPUs (AMD EPYC 9755).", "r²SCAN single points at the full cutoff, on the fine mesh with a search for lower electronic states, and on the coarse mesh, in our DFT code, 7 runs (128 to 129 atoms): 27 to 46 s each on one H100.", "single points in PBEsol, RPBE, optB86b-vdW, in our DFT code, 3 runs (128 to 129 atoms): 10 to 33 s each on one H100.", "a search for forms and paths with the learned potential PET-OMat-S 1.0, which only proposes structures (129 atoms): 1,790 s on 8 vCPUs (Intel Xeon).", "a stretch of the search for the lowest path, which is many r²SCAN relaxations and elastic bands, in our DFT code, 2 runs (129 atoms): 311 to 478 s each on one H100.", "a search for forms and paths with the learned potential PET-MAD-S 1.6, which only proposes structures (129 atoms): 7,438 s on 8 vCPUs (AMD EPYC)."]}